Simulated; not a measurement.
{"formula": "Ba2MgP2", "space_group": "Cmc2_1", "property": "infrared spectrum", "method": {"name": "r²SCAN+rVV10, from the harmonic vibrations at Γ and the Born charges, with the response to a field in r²SCAN", "program": "dft", "known_error": "In our tests of r²SCAN on 200 measured infrared and Raman lines of 41 crystals, half of the frequencies were within 1.6% and nine in ten within 7%, soft ones worst, but no intensity was compared with a measurement."}, "notes": ["By symmetry, the optical modes are 5A2, seen in Raman spectra alone; and 9A1 + 4B1 + 9B2, seen in both Raman and infrared spectra.", "Only a few kinds of bond are examined in naming a mode's motion, so it may also stretch others.", "The lines are at their harmonic, transverse frequencies. Stability away from Γ wasn't calculated. Intensities are areas, averaged over directions and for a mole of the formula as it's written. A relative one has the largest as 100, and is null where symmetry forbids the line. Brackets give the direction of the field that is absorbed. Only the main shares of the kinetic energy are given.", "The remaining notes are on the crystal's structure and ground state.", "The gap in r²SCAN+rVV10 is typically 20 to 30% too narrow, by our tests."], "structure": {"cell": {"a": 4.468, "b": 16.898, "c": 8.002}, "sites": [["Ba", "4a", 0, 0.0445, 0], ["Ba", "4a", 0, 0.2033, 0.3273], ["Mg", "4a", 0, 0.4074, 0.1397], ["P", "4a", 0, 0.1674, 0.7097], ["P", "4a", 0, 0.4458, 0.8061]], "relaxed_in": "r²SCAN+rVV10", "starting_structure": "a calculated one, made by putting other elements into a structure from the Materials Project or the Crystallography Open Database and relaxing it with the learned potential PET-OMat"}, "values": {"infrared_active_lines": 22, "strongest_line_cm-1": 288, "its_intensity_km_per_mol": 496, "total_intensity_km_per_mol": 2675, "highest_polar_longitudinal_frequency_cm-1": 335, "lines": [{"frequency_cm-1": 62, "symmetry": "A2", "relative_intensity": null, "raman_active": true, "kinetic_energy": "Ba 98%"}, {"frequency_cm-1": 65, "symmetry": "B1 (∥ a)", "relative_intensity": 0, "raman_active": true, "kinetic_energy": "Ba 97%"}, {"frequency_cm-1": 70, "symmetry": "A1 (∥ c)", "relative_intensity": 0, "raman_active": true, "kinetic_energy": "Ba 88%"}, {"frequency_cm-1": 74, "symmetry": "B2 (∥ b)", "relative_intensity": 0, "raman_active": true, "kinetic_energy": "Ba 85%"}, {"frequency_cm-1": 82, "symmetry": "A1 (∥ c)", "relative_intensity": 0, "raman_active": true, "kinetic_energy": "Ba 93%"}, {"frequency_cm-1": 84, "symmetry": "A2", "relative_intensity": null, "raman_active": true, "kinetic_energy": "Ba 99%"}, {"frequency_cm-1": 89, "symmetry": "A1 (∥ c)", "relative_intensity": 0, "raman_active": true, "kinetic_energy": "Ba 96%"}, {"frequency_cm-1": 106, "symmetry": "B2 (∥ b)", "relative_intensity": 2, "raman_active": true, "kinetic_energy": "Ba 95%"}, {"frequency_cm-1": 118, "symmetry": "B2 (∥ b)", "relative_intensity": 0, "raman_active": true, "kinetic_energy": "Ba 95%"}, {"frequency_cm-1": 145, "symmetry": "B2 (∥ b)", "relative_intensity": 73, "raman_active": true, "kinetic_energy": "P 68%, Ba 18%"}, {"frequency_cm-1": 152, "symmetry": "A2", "relative_intensity": null, "raman_active": true, "kinetic_energy": "P 64%, Mg 34%"}, {"frequency_cm-1": 153, "symmetry": "B1 (∥ a)", "relative_intensity": 47, "raman_active": true, "kinetic_energy": "P 53%, Mg 26%, Ba 22%"}, {"frequency_cm-1": 156, "symmetry": "A1 (∥ c)", "relative_intensity": 29, "raman_active": true, "kinetic_energy": "P 40%, Mg 35%, Ba 25%"}, {"frequency_cm-1": 165, "symmetry": "A1 (∥ c)", "relative_intensity": 14, "raman_active": true, "kinetic_energy": "Mg 52%, P 44%"}, {"frequency_cm-1": 190, "symmetry": "B2 (∥ b)", "relative_intensity": 4, "raman_active": true, "kinetic_energy": "Mg 53%, P 25%, Ba 22%"}, {"frequency_cm-1": 192, "symmetry": "A2", "relative_intensity": null, "raman_active": true, "kinetic_energy": "P 99%"}, {"frequency_cm-1": 192, "symmetry": "B1 (∥ a)", "relative_intensity": 50, "raman_active": true, "kinetic_energy": "P 92%"}, {"frequency_cm-1": 195, "symmetry": "A1 (∥ c)", "relative_intensity": 19, "raman_active": true, "kinetic_energy": "P 87%"}, {"frequency_cm-1": 206, "symmetry": "A1 (∥ c)", "relative_intensity": 54, "raman_active": true, "kinetic_energy": "P 79%, Mg 18%", "motion": "stretches Mg–P"}, {"frequency_cm-1": 230, "symmetry": "B2 (∥ b)", "relative_intensity": 0, "raman_active": true, "kinetic_energy": "P 96%"}, {"frequency_cm-1": 240, "symmetry": "A1 (∥ c)", "relative_intensity": 60, "raman_active": true, "kinetic_energy": "P 78%, Mg 20%"}, {"frequency_cm-1": 243, "symmetry": "B2 (∥ b)", "relative_intensity": 12, "raman_active": true, "kinetic_energy": "P 73%, Mg 23%"}, {"frequency_cm-1": 248, "symmetry": "B2 (∥ b)", "relative_intensity": 29, "raman_active": true, "kinetic_energy": "P 81%, Mg 19%", "motion": "stretches Mg–P"}, {"frequency_cm-1": 269, "symmetry": "B2 (∥ b)", "relative_intensity": 38, "raman_active": true, "kinetic_energy": "Mg 68%, P 31%", "motion": "stretches Mg–P"}, {"frequency_cm-1": 287, "symmetry": "A1 (∥ c)", "relative_intensity": 5, "raman_active": true, "kinetic_energy": "Mg 59%, P 38%", "motion": "stretches Mg–P"}, {"frequency_cm-1": 288, "symmetry": "A2", "relative_intensity": null, "raman_active": true, "kinetic_energy": "Mg 65%, P 34%", "motion": "stretches Mg–P"}, {"frequency_cm-1": 288, "symmetry": "B1 (∥ a)", "relative_intensity": 100, "raman_active": true, "kinetic_energy": "Mg 64%, P 35%", "motion": "stretches Mg–P"}]}, "ground_state": {"method": "r²SCAN+rVV10", "program": "dft", "energy_above_hull_meV_per_atom": 0, "magnetic_order": "none"}, "notes_on_the_results": {"notes": ["The Born charges, as means over directions and each element's atoms, are 2.39 for Ba, 1.77 for Mg and −3.27 for P. A line's dipole needn't follow from the mean Born charges, since their principal values run from 1.65 to 3.27 for Ba."]}, "run_times": {"this_property": ["r²SCAN+rVV10 finite-difference Γ-point phonons with their ground state (10 atoms, 80 k-points): 95 s on 16 vCPUs (AMD EPYC).", "r²SCAN DFPT permittivity and Born charges with their ground state (10 atoms, 80 k-points, further k-points of its own for the field's response): 37 s on 16 vCPUs (AMD EPYC).", "Together these used 35 vCPU-minutes."]}}